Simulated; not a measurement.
{"series": "Knocking atoms off bare monoclinic HfO₂(-111), then modified (O replaced by S: 7 in the cell, or 5.3 per nm²), along the normal", "what_changes": "the kicked atoms", "about": "These values are gathered from the members' own records, and the series may have further members that aren't given here. A pair of members is compared in the methods that have both. The methods disagree on it if two put it in opposite orders, each by more than any stated margin, and it's otherwise too close to tell if one is within that margin. Signs are counted likewise. A percentage is null where the mean size is within the margin. Agreement between methods doesn't show that they're right.", "quantities": [{"quantity": "the least kick that takes it off, in eV", "methods_and_checks": ["Molecular dynamics in r²SCAN in VASP, on few k-points, with each threshold found to within 3%. Where surfaces are compared, each has one site, chosen for its few bonds to the host, and beside a foreign atom if any is. It needn't be the easiest site. A group's atoms all get the same velocity, and the threshold for a recoil of just one of them could be quite different. A sample was searched again in other functionals. Three thresholds in r²SCAN were checked against electron-beam damage. A threshold's largest part is the energy to free an atom, which was checked by 24 elements' cohesive energies, without zero-point or spin–orbit terms. In r²SCAN those are a mean of 0.36 eV (6%) off, and the differences between elements 0.51 eV (25%), of which 94% have the right sign. The three thresholds meet the marks that were set beforehand, and those differences miss theirs, of 20%. Neither check has a surface of this sort, so it's unchecked."], "members": [{"member": "HfS from atom 93, with 6 bonds to Hf, O and S", "note": "HfS₂ leaves. Its own record lists doubts.", "r²SCAN": 18.8}, {"member": "HfS₃ from atom 93, with 8 bonds to Hf and O", "note": "HfS₂ leaves. Its own record lists doubts.", "r²SCAN": 16.8, "PBEsol": 16.4, "RPBE": 14.3}]}, {"quantity": "the frozen removal energy, in eV", "methods_and_checks": ["In VASP, on few k-points. The energy to take the kicked atoms far away with every atom frozen, theirs and the slab's, as single points on the r²SCAN structure. The slab and the free atoms are each neutral, and each the lowest that a few starting spins led to. The other methods start from r²SCAN's electronic states, and only rVV10 has long-range dispersion. Nothing relaxes, so it's more than a desorption energy. It can't be measured."], "members": [{"member": "HfS from atom 93, with 6 bonds to Hf, O and S", "note": "Its own record lists doubts.", "r²SCAN": 14.94, "r²SCAN+rVV10": 15.43, "PBEsol": 14.64, "RPBE": 12.46, "HSE06": 14.89}, {"member": "HfS₃ from atom 93, with 8 bonds to Hf and O", "note": "Its own record lists doubts.", "r²SCAN": 17.39, "r²SCAN+rVV10": 18.15, "PBEsol": 17.15, "RPBE": 14.22, "HSE06": 17.32}], "agreement": {"margin": 0.1, "all methods": {"on_each_member's_sign": {"agree": 2, "disagree": 0}, "on_each_pair's_order": {"agree": 1, "disagree": 0}}, "r²SCAN+rVV10 against r²SCAN": {"on_each_member's_sign": {"agree": 2, "disagree": 0}, "on_each_pair's_order": {"agree": 1, "disagree": 0}, "mean_difference": 0.625, "mean_absolute_difference_as_percent_of_the_mean_size": 3.9, "mean_absolute_difference_in_changes_between_members_as_percent_of_their_mean_size": 11.0}, "PBEsol against r²SCAN": {"on_each_member's_sign": {"agree": 2, "disagree": 0}, "on_each_pair's_order": {"agree": 1, "disagree": 0}, "mean_difference": -0.27, "mean_absolute_difference_as_percent_of_the_mean_size": 1.7, "mean_absolute_difference_in_changes_between_members_as_percent_of_their_mean_size": 2.4}, "RPBE against r²SCAN": {"on_each_member's_sign": {"agree": 2, "disagree": 0}, "on_each_pair's_order": {"agree": 1, "disagree": 0}, "mean_difference": -2.82, "mean_absolute_difference_as_percent_of_the_mean_size": 17.5, "mean_absolute_difference_in_changes_between_members_as_percent_of_their_mean_size": 28.2}, "HSE06 against r²SCAN": {"on_each_member's_sign": {"agree": 2, "disagree": 0}, "on_each_pair's_order": {"agree": 1, "disagree": 0}, "mean_difference": -0.06, "mean_absolute_difference_as_percent_of_the_mean_size": 0.4, "mean_absolute_difference_in_changes_between_members_as_percent_of_their_mean_size": 0.8}}}]}